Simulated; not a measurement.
{"material": "amorphous Si₄O₅N₂", "defect": "Sb in place of Si", "method": "These results are calculated by density functional theory, in the hybrid HSE06 unless a key names another functional. The film is modelled by 6 periodic cells, with no surface, which were chosen from 32 for a low energy, a wide gap and few dangling bonds. First learned NEP potentials quenched them from the melt at about 4 K/ps and a chosen density, with springs against gas molecules, and the learned PET-MAD-S 1.6 annealed those. r²SCAN then aged each by keeping whichever of over 100 local disturbances lowered it, and r²SCAN+rVV10 relaxed it to zero stress. Plain r²SCAN then relaxed its atoms once more. Each site is a random Si atom of a cell. The film only relaxes about the defect, and isn't melted or annealed with it, so an impurity that was there during growth may be bonded otherwise. Our plane-wave PAW DFT code relaxed each charge at fixed volume and spin, first in r²SCAN (500 eV) from distorted starts and from the neighbouring charges' structures, and then in HSE06 (450 eV) from the best of those, at the k-point (¼, ¼, ¼), with Γ too for the band edges. Spin–orbit coupling and zero-point motion are left out. Charged cells have Kumagai and Oba's correction, and vertical levels that of Gake et al., both in our own code, with the film's dielectric constants from perturbation theory in r²SCAN, at Γ in one to three of its cells.", "known_error": "In our tests, mostly on vacancies, H and main-group guests in oxides and nitrides, a site's thermodynamic level in HSE06 moved by 0.05 eV in VASP at the same structures (root mean square), by 0.2 in a cell four times as large, and by 0.2 with 60% more starts, which moved a mean of six sites by 0.1. Most hardly moved, and a few by 1 eV or more. Those starts moved HSE06's vertical levels by 0.4 eV, and formation energies in both HSE06 and r²SCAN by 0.2, apart from two sites in Si₃N₄. Where we compared them, HSE06's gaps of such cells lay from about 1.5 eV under measured ones (SiO₂ and AlN) to about 1 over (Nb₂O₅), so whether a level near an edge is in a real film's gap isn't settled.", "check_against_measurements": "We found no measured level of an identified defect in an amorphous nitride. In HSE06, eleven vertical levels in amorphous oxides were 0.9 eV from measured absorption, photoemission and detrapping energies (root mean square), which misses our bar of 0.6, though an absorption also has the attraction that these leave out. The error in a change was 1.2 eV, against 2.1 for predicting none. HSE06's thermodynamic levels in two silicate glasses failed against redox potentials in melts: under 80% of pairs were in order, and changes were worse than predicting none. A melt compensates each charge and these cells don't, and the errors follow the defect's charge, by about 1 eV for each unit.", "warnings": ["Some of these results are doubtful; see the notes after them."], "definitions": "A level is the Fermi level at which two relaxed charges are equal in energy, whatever barrier lies between them. A vertical level keeps the atoms of its first charge, and has no attraction between electron and hole. Each method's edges are its own highest filled and lowest empty levels of the same cell with nothing added. They can be tail states, and they and the film's own traps can lie on the miscoordinated atoms that a fast quench leaves. U is the level at which a charge gains an electron less that at which it loses one. It is given only at sites where every carrier is on or beside the defect, and the spin on the Sb changes in both steps with no bond between anions made or broken, so its mean needn't be the difference of the mean levels. A carrier counts as spread if under about half of it lies in a sphere of 15 atoms' volume. So small a cell can't hold a shallow, hydrogen-like state. A state with no unpaired electron is spin-restricted. Each method has its own state of each charge, which is the lowest that it found, except that one with a spread carrier has to be 0.7 eV lower to count, and one with a carrier trapped elsewhere 0.5 eV. Charges that weren't tried can be lower, as the film itself can trap further carriers. A bond is any contact within 0.45 Å of the covalent radii's sum that no third atom bridges at over 80°. Formation energies have the Fermi level at the method's own valence edge, and exchange atoms with rhombohedral Sb and Si. They leave out what the glass itself gained, where undoing the defect shows a gain. If the Sb held all the change, its formal valence would be the charge plus 4. An atom's spin or share is that in its Voronoi cell.", "charges_tried": ["+1", "0", "−1"], "site": "1 of 6", "place_angstrom": [3.44, 9.58, 8.15], "bonds_of_the_Si_that_was_there_in_r2scan": "O at 1.58, O at 1.59, O at 1.60, O at 1.61 Å", "the_host_cells_atoms_by_number_of_bonds_in_r2scan": {"N": {"3": 20}, "O": {"2": 50}, "Si": {"4": 40}}, "structure_before_relaxing_made_from_the_r2scan_host": {"lattice_angstrom": [[11.574, -0.04, 0.203], [-0.044, 11.236, -0.075], [0.204, -0.074, 11.599]], "positions_angstrom": {"N1": [2.67, 6.9, 1.96], "N2": [1.54, 3.91, 9.04], "N3": [3.67, 4.65, 10.01], "N4": [10.98, 0.37, 2.3], "N5": [0.62, 5.3, 3.11], "N6": [0.27, 7.25, 7.81], "N7": [1.15, 5.14, 0.28], "N8": [6.5, 8.74, 4.16], "N9": [10.29, 5.96, 1.54], "N10": [2.75, 3.07, 4.61], "N11": [1.92, 1.65, 2.44], "N12": [7.87, 10.14, 11.27], "N13": [1.7, 2.28, 6.72], "N14": [1.36, 7.11, 5.52], "N15": [8.42, 1.54, 7.54], "N16": [3.26, 4.47, 2.18], "N17": [1.49, 9.8, 2.0], "N18": [11.43, 2.34, 4.51], "N19": [8.1, 7.32, 2.9], "N20": [2.43, 0.16, 0.03], "O21": [5.03, 6.6, 9.18], "O22": [5.14, 10.23, 11.0], "O23": [9.09, 9.21, 4.62], "O24": [10.49, 8.68, 2.41], "O25": [7.11, 7.86, 7.9], "O26": [2.79, 9.64, 9.6], "O27": [0.71, 4.52, 5.67], "O28": [4.56, 1.7, 6.12], "O29": [4.95, 10.43, 5.58], "O30": [8.1, 6.98, 5.73], "O31": [11.71, 1.29, 11.48], "O32": [6.52, 8.1, 10.41], "O33": [8.93, 1.25, 0.52], "O34": [4.67, 2.24, 2.72], "O35": [6.33, 2.94, 8.44], "O36": [5.36, 6.6, 2.75], "O37": [9.65, 4.29, 3.81], "O38": [0.66, 7.75, 0.39], "O39": [8.67, 1.97, 4.79], "O40": [6.57, 4.82, 10.17], "O41": [9.39, 6.57, 8.12], "O42": [7.19, 5.27, 7.56], "O43": [3.96, 11.08, 2.03], "O44": [6.07, 8.76, 1.37], "O45": [10.72, 8.95, 6.55], "O46": [6.19, 0.11, 3.42], "O47": [8.95, 7.99, 0.44], "O48": [11.11, 3.14, 2.02], "O49": [4.96, 9.07, 8.33], "O50": [9.83, 3.55, 6.44], "O51": [6.29, 0.99, 0.99], "O52": [2.81, 6.11, 7.8], "O53": [3.79, 3.86, 7.25], "O54": [8.78, 3.76, 8.95], "O55": [-0.03, 10.13, 4.14], "O56": [10.63, 6.48, 5.3], "O57": [3.46, 11.07, 7.55], "O58": [9.87, 8.58, 9.67], "O59": [10.29, 10.28, -0.01], "O60": [2.61, 8.63, 7.2], "O61": [1.62, 1.22, 9.22], "O62": [2.36, 2.65, 11.34], "O63": [7.38, 11.01, 5.55], "O64": [10.97, 2.32, 8.45], "O65": [6.02, 0.39, 7.92], "O66": [7.38, 1.24, 10.1], "O67": [10.99, 6.29, 10.4], "O68": [3.18, 8.76, 0.27], "O69": [9.99, 0.11, 6.04], "O70": [4.81, 6.0, 0.34], "Si71": [4.82, 0.29, 6.83], "Si72": [9.46, 7.47, 1.89], "Si73": [10.55, 7.19, 9.12], "Si74": [10.32, 9.93, 5.36], "Si75": [7.99, 6.66, 7.31], "Si76": [7.72, 0.6, 11.55], "Si77": [11.48, 6.28, 0.26], "Si78": [3.31, 2.71, 6.21], "Si79": [10.71, 4.64, 2.61], "Si80": [1.83, 5.39, 1.9], "Si81": [1.97, 8.3, 1.23], "Si82": [9.33, 9.21, 11.08], "Si83": [0.55, 5.83, 4.74], "Si84": [7.03, 1.47, 8.54], "Si85": [4.16, 6.0, 1.83], "Si86": [5.09, 5.49, 10.39], "Si87": [9.56, 2.81, 7.87], "Si88": [7.22, 4.23, 8.8], "Si89": [0.19, 1.89, 2.67], "Si90": [10.39, 0.54, 0.69], "Si91": [3.52, 10.02, 10.98], "Si92": [2.18, 4.1, 10.68], "Si93": [6.43, 7.84, 2.67], "Si94": [6.4, 9.29, 11.47], "Si95": [2.42, 0.09, 1.76], "Si96": [11.45, 9.98, 2.73], "Si97": [1.88, 7.21, 7.16], "Si98": [5.89, 7.92, 8.93], "Si99": [1.03, 2.44, 8.3], "Si100": [5.31, 0.81, 2.28], "Si101": [11.34, 7.48, 6.39], "Si102": [2.99, 4.64, 8.42], "Si103": [8.55, 0.85, 5.99], "Si104": [1.13, 3.0, 5.26], "Si105": [1.7, 1.26, 10.84], "Si106": [8.04, 8.01, 4.49], "Si107": [6.23, 10.35, 4.61], "Si108": [3.19, 2.88, 2.95], "Si109": [9.87, 3.07, 4.88], "Sb110": [3.44, 9.58, 8.15]}}, "gap_in_hse06_ev": 5.95, "gap_in_r2scan_ev": 4.99, "levels": [{"charges": "+1/0", "above_valence_edge_in_hse06_ev": 1.45, "below_conduction_edge_in_hse06_ev": 4.5, "above_valence_edge_in_r2scan_ev": 0.45, "notes_on_hse06": ["Here a carrier lies mainly on the film's atoms beyond the defect's first neighbours at charge 0, in a trap that the film has anyway or that the defect made."]}, {"charges": "0/−1", "above_valence_edge_in_hse06_ev": 1.56, "below_conduction_edge_in_hse06_ev": 4.39, "above_valence_edge_in_r2scan_ev": 1.01, "notes_on_hse06": ["Here a carrier lies mainly on the film's atoms beyond the defect's first neighbours at charge 0, in a trap that the film has anyway or that the defect made."]}], "vertical_levels": [{"from_charge": "+1", "to_charge": "0", "above_valence_edge_in_hse06_ev": 4.05, "below_conduction_edge_in_hse06_ev": 1.9}], "states_in_hse06": [{"charge": "+1", "unpaired_electrons": 0, "lowest_of_the_charges_tried_at_fermi_levels": "below 1.45 eV", "formation_energy_in_r2scan_ev": 6.19, "correction_included_in_hse06_ev": 0.5, "bonds_of_the_added_Sb": "O at 1.88, O at 1.92, O at 2.43, O at 2.48 Å", "new_bonds_between_anions": ["N20–O26 at 1.44 Å"], "other_minima": [{"uncorrected_energy_over_this_in_hse06_ev": 0.19, "unpaired_electrons": 0}, {"uncorrected_energy_over_this_in_hse06_ev": 1.37, "unpaired_electrons": 2, "carriers": "some trapped elsewhere in the film"}], "unpaired_electrons_tried_in_either_method": [0, 2], "starts": {"HSE06": 3, "r²SCAN": 22}, "largest_force_ev_per_angstrom": 0.039, "relaxed_positions_of_atoms_that_moved_over_0.15_angstrom": {"N12": [8.01, 10.14, 11.35], "N17": [1.55, 9.78, 1.84], "N20": [2.19, 0.24, -0.18], "O21": [5.09, 6.51, 9.32], "O22": [5.38, 10.12, 11.31], "O25": [6.82, 7.94, 7.88], "O26": [2.87, 10.63, 10.24], "O29": [4.92, 10.3, 5.71], "O31": [11.55, 1.51, 11.42], "O32": [6.72, 8.01, 10.51], "O40": [6.57, 4.66, 10.23], "O41": [9.18, 6.69, 8.29], "O42": [7.07, 5.32, 7.64], "O43": [3.94, 11.11, 1.79], "O44": [6.23, 8.62, 1.48], "O45": [11.0, 9.1, 6.52], "O46": [5.98, -0.02, 3.46], "O49": [4.66, 9.03, 9.16], "O57": [3.27, 11.17, 7.59], "O58": [10.0, 8.64, 9.73], "O59": [10.42, 10.38, -0.05], "O60": [2.47, 8.64, 7.71], "O61": [1.52, 1.37, 9.19], "O68": [3.14, 8.57, -0.09], "Si71": [4.7, 0.19, 6.92], "Si75": [7.82, 6.74, 7.41], "Si81": [2.03, 8.27, 1.06], "Si82": [9.47, 9.25, 11.14], "Si91": [4.09, 9.55, 10.57], "Si93": [6.5, 7.74, 2.8], "Si94": [6.66, 9.16, 11.62], "Si95": [2.42, 0.07, 1.57], "Si97": [1.85, 7.2, 7.31], "Si98": [5.84, 7.9, 9.15], "Si99": [0.95, 2.61, 8.24], "Si105": [1.53, 1.48, 10.81], "Sb110": [1.68, 10.33, 8.14]}}, {"charge": "0", "unpaired_electrons": 1, "carriers": "some trapped elsewhere in the film", "lowest_of_the_charges_tried_at_fermi_levels": "above 1.45 eV and below 1.56 eV", "formation_energy_in_r2scan_ev": 6.64, "bonds_of_the_added_Sb": "O at 1.92, O at 1.94, O at 1.96 Å", "atoms_with_most_spin": [{"atom": "N20", "spin": 0.71, "from_the_added_atom_angstrom": 3.8, "bonds": "Si at 1.74, Si at 1.79, Si at 2.04 Å"}, {"atom": "O26", "spin": 0.18, "from_the_added_atom_angstrom": 2.0, "bonds": "Si at 1.69, Sb at 1.96 Å"}], "other_minima": [{"uncorrected_energy_over_this_in_hse06_ev": 1.21, "unpaired_electrons": 1}], "unpaired_electrons_tried_in_either_method": [1], "starts": {"HSE06": 2, "r²SCAN": 20}, "largest_force_ev_per_angstrom": 0.015, "relaxed_positions_of_atoms_that_moved_over_0.15_angstrom": {"N17": [1.52, 9.81, 1.82], "N20": [2.63, 0.2, -0.11], "O22": [5.2, 10.29, 11.21], "O25": [6.74, 8.01, 7.94], "O26": [2.22, 9.93, 9.79], "O29": [4.92, 10.36, 5.73], "O30": [8.07, 7.19, 5.88], "O41": [9.16, 6.76, 8.26], "O42": [7.07, 5.4, 7.61], "O46": [6.1, 0.14, 3.54], "O49": [4.55, 9.15, 9.18], "O51": [6.4, 1.03, 1.1], "O57": [3.36, 11.24, 7.69], "O60": [2.55, 8.63, 7.38], "O68": [3.18, 8.68, -0.02], "Si71": [4.74, 0.23, 6.96], "Si75": [7.77, 6.85, 7.43], "Si81": [2.02, 8.29, 1.01], "Si91": [3.74, 9.79, 10.51], "Si98": [5.68, 8.02, 9.17], "Sb110": [1.7, 10.29, 7.93]}}, {"charge": "−1", "unpaired_electrons": 0, "carriers": "on or beside the defect", "lowest_of_the_charges_tried_at_fermi_levels": "above 1.56 eV", "formation_energy_in_r2scan_ev": 7.65, "correction_included_in_hse06_ev": 0.13, "bonds_of_the_added_Sb": "O at 1.90, O at 1.94, O at 1.96 Å", "unpaired_electrons_tried_in_either_method": [0, 2], "starts": {"HSE06": 1, "r²SCAN": 37}, "largest_force_ev_per_angstrom": 0.014, "relaxed_positions_of_atoms_that_moved_over_0.15_angstrom": {"N17": [1.55, 9.81, 1.84], "N20": [2.68, 0.19, -0.11], "O21": [4.95, 6.64, 9.31], "O22": [5.17, 10.28, 11.26], "O25": [6.73, 8.03, 7.96], "O26": [2.18, 9.78, 9.67], "O29": [4.94, 10.38, 5.73], "O30": [8.07, 7.24, 5.9], "O41": [9.17, 6.78, 8.25], "O42": [7.08, 5.43, 7.6], "O46": [6.14, 0.17, 3.56], "O49": [4.56, 9.24, 9.2], "O51": [6.41, 1.03, 1.11], "O57": [3.37, 11.26, 7.69], "O68": [3.15, 8.67, -0.04], "Si71": [4.75, 0.25, 6.97], "Si75": [7.76, 6.89, 7.45], "Si81": [2.01, 8.31, 1.02], "Si91": [3.63, 9.87, 10.54], "Si95": [2.55, 0.07, 1.59], "Si98": [5.65, 8.08, 9.19], "Sb110": [1.73, 10.25, 7.89]}}], "notes_on_the_results": {"warnings": ["HSE06 often shares a hole between two O in silica, as at five of our six sites of Al there, where spin resonance finds it on one."]}}